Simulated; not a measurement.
{"formula": "C13H14BrNO", "space_group": "P-1", "property": "orbital make-up of the electronic states", "method": {"name": "r²SCAN+rVV10, with Löwdin's projections of the states", "program": "our DFT code", "known_error": "In our tests on 61 crystals, our DFT code and VASP agreed within 0.05 eV on a centre and 1 point on a share nine times in ten, but another choice of orbitals often changes a share by 10 to 60% of itself, and typically moves a centre by 0.1 eV, or by 0.3 for an early metal's d and 0.7 for a metal's p."}, "notes": ["Our DFT code projects the states on free atoms' orbitals, made orthogonal by Löwdin's method, and our own script averages over energy, so counts and shares are approximate.", "A shell's centre is the mean energy of the middle 80% of its filled states, over all its element's atoms, and its marks are the means around their 10% and 90% points. Its count includes its share of the bonds, so a formally empty shell has one too.", "Energies are from the valence-band top, and states are counted down to −12 eV. A shell may have gaps between its marks, so its centre is a mean and needn't be a level. Weight in a distant band can pull a mark far out, and the centre too.", "The shares of the highest filled and the lowest empty state are means over any states that are degenerate with them. Those within 0.3 eV can differ, since a flatter band nearby can outweigh that state.", "The rest of the states lies in shells that aren't named, such as most elements' outer s, or in no orbital, as between the atoms.", "These states are calculated without spin–orbit coupling, which would split Br 4p.", "The remaining notes are on the crystal's structure and ground state.", "In a crystal of molecules, the gap in r²SCAN+rVV10 was typically 35 to 45% narrower than by G₀W₀ in our tests."], "caution": "Some of these results are doubtful; see the notes after them.", "structure": {"cell": {"a": 6.832, "b": 7.397, "c": 12.062, "alpha": 99.2, "beta": 99.67, "gamma": 103.11}, "sites": [["C", "2i", 0.044, 0.2102, 0.2931], ["C", "2i", 0.0733, 0.7621, 0.8188], ["C", "2i", 0.1776, 0.0761, 0.268], ["C", "2i", 0.2348, 0.2247, 0.0984], ["C", "2i", 0.259, 0.3112, 0.9106], ["C", "2i", 0.2536, 0.285, 0.7015], ["C", "2i", 0.3321, 0.1601, 0.2006], ["C", "2i", 0.3261, 0.6806, 0.2644], ["C", "2i", 0.3362, 0.2446, 0.0079], ["C", "2i", 0.3454, 0.2743, 0.6073], ["C", "2i", 0.3671, 0.306, 0.8128], ["C", "2i", 0.4218, 0.6763, 0.1716], ["C", "2i", 0.4447, 0.7091, 0.3739], ["H", "2i", 0.0073, 0.3226, 0.0289], ["H", "2i", 0.0667, 0.8471, 0.6574], ["H", "2i", 0.0812, 0.9395, 0.2171], ["H", "2i", 0.0903, 0.2744, 0.6883], ["H", "2i", 0.1381, 0.6401, 0.8057], ["H", "2i", 0.1401, 0.347, 0.3442], ["H", "2i", 0.2007, 0.8887, 0.8573], ["H", "2i", 0.1613, 0.6609, 0.2488], ["H", "2i", 0.2586, 0.0488, 0.3472], ["H", "2i", 0.2552, 0.2547, 0.5214], ["H", "2i", 0.3272, 0.6513, 0.0861], ["H", "2i", 0.4186, 0.0602, 0.1726], ["H", "2i", 0.4457, 0.2857, 0.2557], ["H", "2i", 0.4775, 0.2007, 0.0131], ["O", "2i", 0.0975, 0.3686, 0.8997], ["N", "2i", 0.0567, 0.2681, 0.0981], ["Br", "2i", 0.3131, 0.725, 0.5011]], "relaxed_in": "r²SCAN+rVV10", "starting_structure": "a measured one from the Crystallography Open Database"}, "values": {"filled_shells": {"C 2p": {"electrons_per_atom": 2.8, "centre_eV": -5.2, "lower_mark_eV": -9.6, "upper_mark_eV": -1.7}, "H 1s": {"electrons_per_atom": 0.7, "centre_eV": -5.83, "lower_mark_eV": -10.3, "upper_mark_eV": -3.0}, "O 2p": {"electrons_per_atom": 4.7, "centre_eV": -3.1, "lower_mark_eV": -6.7, "upper_mark_eV": -0.5}, "N 2p": {"electrons_per_atom": 3.7, "centre_eV": -5.89, "lower_mark_eV": -10.8, "upper_mark_eV": -0.6}, "Br 4p": {"electrons_per_atom": 5.0, "centre_eV": -2.92, "lower_mark_eV": -6.1, "upper_mark_eV": -1.5}}, "shares_within_0.3_eV_of_the_valence_band_top_percent": {"C 2p": 57, "N 2p": 22, "O 2p": 14, "H 1s": 4, "Br 4p": 2, "the rest": 2}, "shares_within_0.3_eV_of_the_conduction_band_bottom_percent": {"C 2p": 71, "O 2p": 11, "N 2p": 9, "H 1s": 3, "Br 4p": 1, "the rest": 4}, "shares_of_the_highest_filled_state_percent": {"C 2p": 54, "N 2p": 26, "O 2p": 13, "H 1s": 4, "Br 4p": 1, "the rest": 2}, "shares_of_the_lowest_empty_state_percent": {"C 2p": 73, "O 2p": 11, "N 2p": 6, "H 1s": 3, "Br 4p": 2, "the rest": 5}}, "ground_state": {"method": "r²SCAN+rVV10", "program": "our DFT code", "energy_above_hull_meV_per_atom": 197, "magnetic_order": "none"}, "notes_on_the_results": {"notes": ["What a shell has below the lowest energy that is counted, as in the 2s bands of N, O and F, is left out, so its count can be short. That limit may run through a band here, so the marks and centres of H 1s and N 2p may depend on it."]}, "run_times": {"this_property": ["Our DFT code, r²SCAN+rVV10 single point with density of states (60 atoms, 48 k-points, 360-point k-mesh for the density of states): 2.9 min on 16 vCPUs (Intel Xeon)."]}}